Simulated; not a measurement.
{"subject": "A step of wet etching: the Si–H bond of Si(OH)₂F–H, attacked in water by water, with 3 further water molecules", "context": "The molecule can be a dissolved product of etching. The etchant is met in rinses and every aqueous bath. Clusters and etchants are crossed systematically, so this needn't be a workable etch, and one step's rate isn't a film's etch rate.", "cluster_smiles": "O[Si:1](O)(F)[H:2]", "etchant_smiles": "[OH2:3]", "numbered_atoms": "1 is the centre, 2 leaves it, and 3 or an atom like it attacks. Protons on N, O, S and halogens are free to move, so the names are of the starting forms.", "total_charge": 0, "method": {"search": "A learned potential (OrbMol-v2), with a correction for the solvent that we fitted to DFT, searched at random for the complexes, intermediates and saddles, with protons passing directly or by way of the other molecules. It kept only paths on which the named etchant breaks the named bond, though a water may bind the centre too, and which leave the cluster's other bonds whole. So an attack by another of the molecules, on another bond or on a capping group may be faster. Most of that search ran on a quicker network that we taught to copy the potential, which then refined the lowest. All structures are closed shells, so no path by way of radicals, or of the solid's own electrons and holes, was searched.", "structures_and_vibrations": "B3LYP-D4 in PySCF, in a C-PCM continuum of water with SMD's radii (but at least 2 Å for metals), then converged the lowest candidates, followed each saddle downhill to both its ends by relaxations in short steps, and gave the vibrations, by differences of its forces. Its basis is def2-SVP on H to F, and def2-TZVP on heavier atoms without the main groups' f functions, with diffuse functions on N, chalcogens and halogens. Every structure, vibration and energy here is from DFT or beyond. ", "energies": "Final energies are single points by PySCF, in the def2-TZVPD basis with density fitting, in SMD's continuum of water at 25 °C, with SMD18's radii for Br and I and at least 2 Å for each metal. Elements past Kr have def2's scalar-relativistic core potentials, and there is no other relativity, no spin–orbit coupling and no counterpoise correction. The second continuum is C-PCM, with 1.2 times the van der Waals radii (1.32 Å for H, and at least 2.4 Å for metals) and no surface tensions. The values in a vacuum are on the same structures. There most ions with two or more negative charges don't bind their last electrons, which only the basis holds in. CCSD(T) is a composite estimate of its basis limit in a vacuum, with ωB97M-V's solvation energy added: Hartree–Fock in quadruple zeta, MP2's correlation extrapolated from triple and quadruple zeta (both by PySCF), and Psi4's DLPNO-CCSD(T) less its local MP2 in triple zeta, with its normal cut-offs, but for a tight one on pairs and looser ones on triples. The bases are jun-cc-pV(n+d)Z for H, B to F and Al to Cl, cc-pwCVnZ for the d block, and aug-cc-pwCVnZ less its highest diffuse shell for the heavier p block, with core potentials from Cu on. The d block's outer cores and the heavier p block's d shells are correlated, and other cores are frozen. On 14 small reactions of ours, the local approximation was 0.014 eV (0.6% of their mean size) from canonical CCSD(T) on average, and at most 0.04 eV (3%), and bound every complex a little too weakly.", "charges_and_bond_orders": "Charges, Wiberg's bond orders (both in intrinsic atomic orbitals) and frontier levels are ωB97M-V's in SMD. Atoms are numbered by their lines in that point's own structure, and angles are in degrees.", "free_energies": "A free energy adds to each method's energy the zero-point and thermal terms of a rigid rotor and harmonic oscillator, with Grimme's free-rotor entropy for soft modes, at 1 mol/L. Each state is the lowest arrangement that was found for it, with no symmetry number or entropy of conformers, so values are for one bond. Changes of conformer and of hydrogen bonds, the moves of protons away from an intermediate's centre or within the reactants' and products' complexes, and a metal's uptake of water are all taken to be fast.", "barriers_and_rates": "The barrier is the largest rise in free energy along the path, from the separate reactants, their complex, or any intermediate that is reached before that rise's top. B3LYP-D4, with estimated thermal terms, judges which minima off the path are so reached. But where such a minimum seemed deep enough to raise the barrier, and its way in lay within about 30 kJ/mol of that top, ωB97M-V at 25 °C settles it for all methods. Every method's barrier is along the path that is lowest by ωB97M-V, which needn't be its own lowest. Rates are Eyring's, with no tunnelling or recrossing. The continuum is that of pure water at 25 °C at every temperature, which is a rough stand-in for a hot or concentrated bath, and its own entropy is counted in the energy. Bringing molecules together costs a gas's entropy here, so a barrier from the separate reactants probably grows too fast with temperature, by roughly 15 kJ/mol in 100 K, and these rates give no reliable activation energy."}, "known_errors": "These calculations missed their check against measurements, in every method. On 31 measured rates of molecules in water, ωB97M-V's barriers are 13 kJ/mol (17%) off on average, which is over a hundredfold in rate. It orders 49 of 53 clearly different pairs of molecules' rates rightly, but its differences are about as far off as the measured ones are large. Against 19 etch rates of Si, Ge and their compounds, each taken as one site's barrier, it's 27 kJ/mol (30%) off, and orders only 16 of 21 clear pairs rightly, so it doesn't predict selectivities. Its 22 activation energies are 30 kJ/mol (51%) too low on average. No molecule tested an oxidation, fluoride's attack on Si, or any bond of Si or Ge but Si–O, and nothing tested HfO₂, ZrO₂, a low-k film or any III–V compound but AlN. For Si–Si and Si–H bonds, ωB97M-V's barriers are 4 kJ/mol (5%) off on average against five etch rates of silicon, in baths with no oxidant. In our own tests, three new searches in place of the one, with an earlier and less thorough way of following them up, moved 102 barriers by 4 kJ/mol (6%) on average, 13 of them by over 10, and by at most 26. Converging and vibrating the structures again in a triple-zeta basis on every atom moved 21 smaller cases' barriers by 1.2 kJ/mol (1.4%) on average, and by at most 4. The forces leave out the grid's response. Adding it, on a finer grid, moved 34 structures' free energies by 0.3 kJ/mol on average (0.4% of a typical barrier), and by at most 3.", "separate_reactants": {"about": "The zero of every level is the cluster alone at 1 mol/L, and the etchant together with its waters at 13.8 mol/L, which is pure water's 55.3 shared among such clusters, each in the continuum.", "cluster": {"centre": "Si2", "centre's_charge": 1.76, "centre's_neighbours": [{"atoms": "Si2–H6", "group": "H, which leaves", "length_ang": 1.46, "bond_order": 0.87, "charge": -0.2}, {"atoms": "Si2–O1", "group": "OH", "length_ang": 1.628, "bond_order": 0.79, "charge": -0.91, "hydrogen_bonds_accepted": 0, "angle_from_the_leaving_atom": 108}, {"atoms": "Si2–O3", "group": "OH", "length_ang": 1.628, "bond_order": 0.79, "charge": -0.91, "hydrogen_bonds_accepted": 0, "angle_from_the_leaving_atom": 108}, {"atoms": "Si2–F4", "group": "F", "length_ang": 1.62, "bond_order": 0.61, "charge": -0.59, "hydrogen_bonds_accepted": 0, "angle_from_the_leaving_atom": 109}], "highest_filled_eV": -11.949, "lowest_empty_eV": 0.835}, "etchant_with_its_waters": {"molecules": "4 H₂O", "highest_filled_eV": -11.552}}, "mechanism": "associative: the centre takes a new group, and the bond breaks afterwards", "lowest_path_found": [{"point": "the reactants' complex", "molecules": "SiH₃O₂F + 4 H₂O", "free_energy_at_25_C_kJ_per_mol": {"ωB97M-V": 10.1, "PBE0-D3(BJ)": 4.6, "r²SCAN-D4": 2.9, "LC-ωPBE-D3(BJ)": 11.1, "CCSD(T)": 11.8, "ωB97M-V in C-PCM": 8.8}, "energy_without_thermal_terms_by_ωB97M-V_kJ_per_mol": -39.7, "centre": "Si2", "centre's_charge": 1.74, "centre's_neighbours": [{"atoms": "Si2–H5", "group": "H, which leaves", "length_ang": 1.466, "bond_order": 0.85, "charge": -0.21}, {"atoms": "Si2–O1", "group": "OH", "length_ang": 1.622, "bond_order": 0.81, "charge": -0.93, "hydrogen_bonds_accepted": 0, "angle_from_the_leaving_atom": 109}, {"atoms": "Si2–O3", "group": "OH", "length_ang": 1.629, "bond_order": 0.77, "charge": -0.93, "hydrogen_bonds_accepted": 1, "angle_from_the_leaving_atom": 115}, {"atoms": "Si2–F4", "group": "F", "length_ang": 1.62, "bond_order": 0.61, "charge": -0.6, "hydrogen_bonds_accepted": 0, "angle_from_the_leaving_atom": 106}]}, {"point": "saddle 1", "what": "Between the two ends of its descents, Si2–O6 forms, H13 moves from O6 to O7 and H15 moves from O7 to O9.", "unstable_mode_per_cm": "669i", "that_mode_mostly_changes": ["O9–H15", "O7–H15"], "free_energy_at_25_C_kJ_per_mol": {"ωB97M-V": 67.2, "PBE0-D3(BJ)": 59.8, "r²SCAN-D4": 50.2, "LC-ωPBE-D3(BJ)": 64.2, "CCSD(T)": 78.7, "ωB97M-V in C-PCM": 75.1}, "energy_without_thermal_terms_by_ωB97M-V_kJ_per_mol": 10.8, "centre": "Si2", "centre's_charge": 1.67, "centre's_neighbours": [{"atoms": "Si2–H5", "group": "H, which leaves", "length_ang": 1.483, "bond_order": 0.82, "charge": -0.25}, {"atoms": "Si2–O1", "group": "OH", "length_ang": 1.7, "bond_order": 0.66, "charge": -0.9, "hydrogen_bonds_accepted": 1, "angle_from_the_leaving_atom": 122}, {"atoms": "Si2–O3", "group": "OH", "length_ang": 1.7, "bond_order": 0.67, "charge": -0.89, "hydrogen_bonds_accepted": 1, "angle_from_the_leaving_atom": 119}, {"atoms": "Si2–F4", "group": "F", "length_ang": 1.716, "bond_order": 0.48, "charge": -0.67, "hydrogen_bonds_accepted": 0, "angle_from_the_leaving_atom": 91}, {"atoms": "Si2–O6", "group": "OH", "length_ang": 1.817, "bond_order": 0.51, "charge": -0.89, "hydrogen_bonds_accepted": 1, "angle_from_the_leaving_atom": 91}], "other_changing_bonds": [{"atoms": "O6–H13", "length_ang": 1.528, "bond_order": 0.2}, {"atoms": "O7–H13", "length_ang": 1.036, "bond_order": 0.64}, {"atoms": "O7–H15", "length_ang": 1.2, "bond_order": 0.43}, {"atoms": "O9–H15", "length_ang": 1.226, "bond_order": 0.41}]}, {"point": "intermediate 1", "what": "an adduct", "molecules": "SiH₄O₃F⁻ + H₃O⁺ + 2 H₂O", "free_energy_at_25_C_kJ_per_mol": {"ωB97M-V": 61.6, "PBE0-D3(BJ)": 55.7, "r²SCAN-D4": 48.0, "LC-ωPBE-D3(BJ)": 60.0, "CCSD(T)": 71.5, "ωB97M-V in C-PCM": 66.9}, "energy_without_thermal_terms_by_ωB97M-V_kJ_per_mol": -2.1, "centre": "Si2", "centre's_charge": 1.68, "centre's_neighbours": [{"atoms": "Si2–H5", "group": "H, which leaves", "length_ang": 1.484, "bond_order": 0.82, "charge": -0.26}, {"atoms": "Si2–O1", "group": "OH", "length_ang": 1.709, "bond_order": 0.64, "charge": -0.86, "hydrogen_bonds_accepted": 1, "angle_from_the_leaving_atom": 124}, {"atoms": "Si2–O3", "group": "OH", "length_ang": 1.698, "bond_order": 0.66, "charge": -0.89, "hydrogen_bonds_accepted": 1, "angle_from_the_leaving_atom": 120}, {"atoms": "Si2–F4", "group": "F", "length_ang": 1.76, "bond_order": 0.46, "charge": -0.68, "hydrogen_bonds_accepted": 0, "angle_from_the_leaving_atom": 88}, {"atoms": "Si2–O6", "group": "OH", "length_ang": 1.758, "bond_order": 0.55, "charge": -0.91, "hydrogen_bonds_accepted": 1, "angle_from_the_leaving_atom": 93}]}, {"point": "saddle 2", "what": "Between the two ends of its descents, Si2–H5 breaks and H19 moves from O9 to H5.", "unstable_mode_per_cm": "594i", "that_mode_mostly_changes": ["O9–H19", "H5–H19"], "free_energy_at_25_C_kJ_per_mol": {"ωB97M-V": 85.8, "PBE0-D3(BJ)": 75.7, "r²SCAN-D4": 61.2, "LC-ωPBE-D3(BJ)": 86.0, "CCSD(T)": 93.7, "ωB97M-V in C-PCM": 89.0}, "energy_without_thermal_terms_by_ωB97M-V_kJ_per_mol": 36.5, "centre": "Si2", "centre's_charge": 1.88, "centre's_neighbours": [{"atoms": "Si2–H5", "group": "H₂, which leaves", "length_ang": 1.733, "bond_order": 0.31, "charge": -0.24}, {"atoms": "Si2–O1", "group": "OH", "length_ang": 1.655, "bond_order": 0.73, "charge": -0.91, "hydrogen_bonds_accepted": 0, "angle_from_the_leaving_atom": 84}, {"atoms": "Si2–O3", "group": "OH", "length_ang": 1.667, "bond_order": 0.7, "charge": -0.89, "hydrogen_bonds_accepted": 1, "angle_from_the_leaving_atom": 85}, {"atoms": "Si2–F4", "group": "F", "length_ang": 1.669, "bond_order": 0.54, "charge": -0.63, "hydrogen_bonds_accepted": 0, "angle_from_the_leaving_atom": 177}, {"atoms": "Si2–O7", "group": "OH", "length_ang": 1.667, "bond_order": 0.7, "charge": -0.89, "hydrogen_bonds_accepted": 1, "angle_from_the_leaving_atom": 85}], "other_changing_bonds": [{"atoms": "H5–H19", "length_ang": 0.926, "bond_order": 0.49}, {"atoms": "O9–H19", "length_ang": 1.345, "bond_order": 0.32}]}, {"point": "the products' complex", "molecules": "SiH₃O₃F + H₂ + 3 H₂O", "free_energy_at_25_C_kJ_per_mol": {"ωB97M-V": -69.8, "PBE0-D3(BJ)": -66.1, "r²SCAN-D4": -78.6, "LC-ωPBE-D3(BJ)": -65.0, "CCSD(T)": -70.0, "ωB97M-V in C-PCM": -72.5}, "energy_without_thermal_terms_by_ωB97M-V_kJ_per_mol": -99.0, "centre": "Si2", "centre's_charge": 2.0, "centre's_neighbours": [{"atoms": "Si2–H5", "group": "H₂, which leaves", "length_ang": 3.761, "bond_order": 0, "charge": 0.0}, {"atoms": "Si2–O1", "group": "OH", "length_ang": 1.618, "bond_order": 0.79, "charge": -0.94, "hydrogen_bonds_accepted": 0}, {"atoms": "Si2–O3", "group": "OH", "length_ang": 1.617, "bond_order": 0.79, "charge": -0.94, "hydrogen_bonds_accepted": 0}, {"atoms": "Si2–F4", "group": "F", "length_ang": 1.606, "bond_order": 0.62, "charge": -0.59, "hydrogen_bonds_accepted": 0}, {"atoms": "Si2–O6", "group": "OH", "length_ang": 1.64, "bond_order": 0.73, "charge": -0.89, "hydrogen_bonds_accepted": 1}], "imaginary_modes_counted_as_real_per_cm": ["48i"]}], "barrier": {"at_25_C_kJ_per_mol": {"ωB97M-V": 85.8, "PBE0-D3(BJ)": 75.7, "r²SCAN-D4": 61.2, "LC-ωPBE-D3(BJ)": 86.0, "CCSD(T)": 93.7, "ωB97M-V in C-PCM": 89.0}, "range_over_the_methods_kJ_per_mol": 32.5, "that_range_as_percent_of_ωB97M-V's_barrier": 38, "by_ωB97M-V_it_runs": "from the separate reactants to saddle 2", "its_parts_by_ωB97M-V_kJ_per_mol": {"energy_in_a_vacuum": 31.0, "the_continuum": 5.5, "zero_point_energy": 3.9, "thermal_enthalpy": -3.9, "minus_T_times_entropy": 49.2}, "the_same_rise_by_the_structures'_B3LYP-D4_kJ_per_mol": 90.2}, "rates": [{"celsius": 25, "barrier_by_ωB97M-V_kJ_per_mol": 85.8, "log10_of_the_rate_per_second_in_pure_water": {"ωB97M-V": -2.2, "PBE0-D3(BJ)": -0.5, "r²SCAN-D4": 2.1, "LC-ωPBE-D3(BJ)": -2.3, "CCSD(T)": -3.6, "ωB97M-V in C-PCM": -2.8}}, {"celsius": 80, "barrier_by_ωB97M-V_kJ_per_mol": 95.2, "log10_of_the_rate_per_second_in_pure_water": {"ωB97M-V": -1.2, "PBE0-D3(BJ)": 0.3, "r²SCAN-D4": 2.4, "LC-ωPBE-D3(BJ)": -1.2, "CCSD(T)": -2.4, "ωB97M-V in C-PCM": -1.7}}, {"celsius": 160, "barrier_by_ωB97M-V_kJ_per_mol": 108.9, "log10_of_the_rate_per_second_in_pure_water": {"ωB97M-V": -0.2, "PBE0-D3(BJ)": 1.0, "r²SCAN-D4": 2.8, "LC-ωPBE-D3(BJ)": -0.2, "CCSD(T)": -1.1, "ωB97M-V in C-PCM": -0.6}}], "another_path": {"mechanism": "associative: the centre takes a new group, and the bond breaks afterwards", "points": ["the reactants' complex", {"point": "saddle 3", "what": "Between the two ends of its descents, Si2–O8 forms.", "unstable_mode_per_cm": "72i", "that_mode_mostly_changes": ["Si2–O8"], "free_energy_at_25_C_kJ_per_mol": {"ωB97M-V": 30.7, "PBE0-D3(BJ)": 32.4, "r²SCAN-D4": 27.8, "LC-ωPBE-D3(BJ)": 34.8, "CCSD(T)": 35.5, "ωB97M-V in C-PCM": 32.1}, "energy_without_thermal_terms_by_ωB97M-V_kJ_per_mol": -24.5, "centre": "Si2", "centre's_charge": 1.71, "centre's_neighbours": [{"atoms": "Si2–H5", "group": "H, which leaves", "length_ang": 1.465, "bond_order": 0.83, "charge": -0.23}, {"atoms": "Si2–O1", "group": "OH", "length_ang": 1.631, "bond_order": 0.79, "charge": -0.93, "hydrogen_bonds_accepted": 0, "angle_from_the_leaving_atom": 120}, {"atoms": "Si2–O3", "group": "OH", "length_ang": 1.666, "bond_order": 0.7, "charge": -0.89, "hydrogen_bonds_accepted": 1, "angle_from_the_leaving_atom": 118}, {"atoms": "Si2–F4", "group": "F", "length_ang": 1.662, "bond_order": 0.55, "charge": -0.63, "hydrogen_bonds_accepted": 0, "angle_from_the_leaving_atom": 98}, {"atoms": "Si2–O8", "group": "OH₂", "length_ang": 2.257, "bond_order": 0.23, "charge": -0.74, "hydrogen_bonds_accepted": 0, "angle_from_the_leaving_atom": 77}]}, {"point": "intermediate 2", "what": "an adduct", "molecules": "SiH₅O₃F + 3 H₂O", "free_energy_at_25_C_kJ_per_mol": {"ωB97M-V": 29.4, "PBE0-D3(BJ)": 30.6, "r²SCAN-D4": 24.6, "LC-ωPBE-D3(BJ)": 31.5, "CCSD(T)": 33.8, "ωB97M-V in C-PCM": 31.1}, "energy_without_thermal_terms_by_ωB97M-V_kJ_per_mol": -30.1, "centre": "Si2", "centre's_charge": 1.69, "centre's_neighbours": [{"atoms": "Si2–H5", "group": "H, which leaves", "length_ang": 1.473, "bond_order": 0.82, "charge": -0.25}, {"atoms": "Si2–O1", "group": "OH", "length_ang": 1.68, "bond_order": 0.68, "charge": -0.89, "hydrogen_bonds_accepted": 1, "angle_from_the_leaving_atom": 119}, {"atoms": "Si2–O3", "group": "OH", "length_ang": 1.666, "bond_order": 0.72, "charge": -0.92, "hydrogen_bonds_accepted": 0, "angle_from_the_leaving_atom": 122}, {"atoms": "Si2–F4", "group": "F", "length_ang": 1.708, "bond_order": 0.51, "charge": -0.65, "hydrogen_bonds_accepted": 0, "angle_from_the_leaving_atom": 93}, {"atoms": "Si2–O6", "group": "OH₂", "length_ang": 1.916, "bond_order": 0.38, "charge": -0.72, "hydrogen_bonds_accepted": 0, "angle_from_the_leaving_atom": 86}]}, {"point": "saddle 4", "what": "Between the two ends of its descents, Si2–H5 breaks, H15 moves from O3 to O9, H16 moves from O8 to H5 and H18 moves from O9 to O8.", "unstable_mode_per_cm": "874i", "that_mode_mostly_changes": ["O8–H16", "H5–H16"], "free_energy_at_25_C_kJ_per_mol": {"ωB97M-V": 93.6, "PBE0-D3(BJ)": 83.3, "r²SCAN-D4": 68.9, "LC-ωPBE-D3(BJ)": 92.9, "CCSD(T)": 102.8, "ωB97M-V in C-PCM": 105.4}, "energy_without_thermal_terms_by_ωB97M-V_kJ_per_mol": 46.9, "centre": "Si2", "centre's_charge": 1.83, "centre's_neighbours": [{"atoms": "Si2–H5", "group": "H, which leaves", "length_ang": 1.681, "bond_order": 0.39, "charge": -0.3}, {"atoms": "Si2–O1", "group": "OH", "length_ang": 1.671, "bond_order": 0.7, "charge": -0.92, "hydrogen_bonds_accepted": 0, "angle_from_the_leaving_atom": 85}, {"atoms": "Si2–O3", "group": "OH", "length_ang": 1.686, "bond_order": 0.67, "charge": -0.89, "hydrogen_bonds_accepted": 1, "angle_from_the_leaving_atom": 86}, {"atoms": "Si2–F4", "group": "F", "length_ang": 1.681, "bond_order": 0.52, "charge": -0.64, "hydrogen_bonds_accepted": 0, "angle_from_the_leaving_atom": 176}, {"atoms": "Si2–O6", "group": "OH", "length_ang": 1.653, "bond_order": 0.74, "charge": -0.94, "hydrogen_bonds_accepted": 0, "angle_from_the_leaving_atom": 90}], "other_changing_bonds": [{"atoms": "H5–H16", "length_ang": 1.011, "bond_order": 0.37}, {"atoms": "O8–H16", "length_ang": 1.208, "bond_order": 0.43}, {"atoms": "O8–H18", "length_ang": 1.027, "bond_order": 0.65}, {"atoms": "O9–H18", "length_ang": 1.552, "bond_order": 0.18}]}, "the products' complex"], "barrier_at_25_C_kJ_per_mol": {"ωB97M-V": 93.6, "PBE0-D3(BJ)": 83.3, "r²SCAN-D4": 68.9, "LC-ωPBE-D3(BJ)": 92.9, "CCSD(T)": 102.8, "ωB97M-V in C-PCM": 105.4}}, "net_reaction": {"about": "That bond's reaction with the neutral reagent, between separate molecules in the continuum with no explicit water, each at 1 mol/L but for water, which is pure. Against eight measured equilibria, ωB97M-V's net reactions are 28 kJ/mol (109%) too favourable for the four in which HF replaces a borate's OH, and 6 (47%) off on average for the rest.", "smiles": "O + O[SiH](O)F >> O[Si](O)(O)F + [H][H]", "free_energy_at_25_C_kJ_per_mol": {"ωB97M-V": -86.7, "PBE0-D3(BJ)": -80.4, "r²SCAN-D4": -94.3, "LC-ωPBE-D3(BJ)": -82.7, "CCSD(T)": -86.5, "ωB97M-V in C-PCM": -94.3}, "energy_without_thermal_terms_by_ωB97M-V_kJ_per_mol": -73.9}, "starts_in_the_search": 9550, "series": ["Si–H, with OH or F on the centre, in which what changes is the number of F groups on the centre", "Si(OH)₂F–H with each etchant"], "structures_ang": {"the separate cluster": ["O -0.357 -1.376 -0.333", "Si -0.081 0.226 -0.416", "O -0.320 1.043 0.971", "F 1.457 0.446 -0.872", "H 0.109 -1.949 0.297", "H -0.956 0.791 -1.438", "H 0.148 0.819 1.791"], "the reactants' complex": ["O -1.762 -1.127 -0.106", "Si -0.637 -2.122 0.507", "O 0.807 -1.408 0.748", "F -0.306 -3.295 -0.560", "H -1.194 -2.783 1.692", "O 0.892 0.803 2.146", "O 1.768 -0.107 -1.582", "O -0.769 0.862 -1.617", "O -0.654 2.448 0.632", "H -1.477 -0.395 -0.720", "H 0.846 -0.579 1.324", "H 0.326 1.444 1.639", "H 0.473 0.721 3.016", "H 2.025 -0.740 -2.270", "H 1.582 -0.654 -0.788", "H 0.163 0.560 -1.777", "H -1.138 1.099 -2.482", "H -0.717 1.977 -0.232", "H -0.228 3.295 0.430"], "saddle 1": ["O -0.018 -1.835 0.420", "Si -1.366 -1.088 -0.298", "O -1.105 0.273 -1.283", "F -1.137 -2.076 -1.682", "H -2.743 -1.608 -0.124", "O -1.517 -0.058 1.192", "O 0.583 1.322 1.656", "O 1.442 0.723 -2.218", "O 2.055 0.007 0.253", "H 0.009 -1.697 1.379", "H -1.207 1.107 -0.800", "H -2.378 0.372 1.303", "H -0.316 0.820 1.542", "H 0.837 1.250 2.592", "H 1.371 0.714 0.985", "H 0.482 0.583 -2.023", "H 1.523 1.661 -2.448", "H 1.529 -0.831 0.239", "H 1.956 0.361 -0.684"], "intermediate 1": ["O 0.068 -1.653 0.412", "Si -1.396 -1.042 -0.224", "O -1.249 -0.029 -1.579", "F -1.479 -2.447 -1.279", "H -2.739 -1.415 0.285", "O -1.253 0.311 0.890", "O 0.806 1.476 2.072", "O 1.208 1.182 -1.767", "O 2.026 0.034 0.375", "H 0.318 -2.501 0.017", "H -1.345 -0.507 -2.417", "H -2.041 0.873 0.896", "H -0.039 1.067 1.715", "H 0.873 1.188 2.995", "H 1.695 0.659 1.129", "H 0.278 0.837 -1.747", "H 1.130 2.144 -1.674", "H 1.327 -0.715 0.398", "H 1.809 0.539 -0.496"], "saddle 2": ["O 1.937 2.299 -0.339", "Si 0.877 1.333 0.487", "O 1.418 -0.093 1.160", "F 0.984 2.237 1.886", "H 0.819 0.446 -1.000", "O 0.614 -2.693 0.644", "O -0.763 1.540 0.273", "O -2.654 -0.233 -0.692", "O -0.384 -1.415 -1.492", "H 2.127 2.060 -1.257", "H 1.675 -0.020 2.093", "H -0.036 -2.969 1.309", "H 0.920 -1.803 0.936", "H -1.182 2.108 0.940", "H -2.069 0.485 -0.353", "H -3.181 0.175 -1.396", "H -1.308 -1.113 -1.273", "H -0.115 -2.029 -0.754", "H 0.319 -0.314 -1.174"], "the products' complex": ["O -0.779 -1.215 1.589", "Si 0.375 -1.584 0.517", "O 1.806 -0.870 0.757", "F 0.629 -3.160 0.686", "H -2.983 -2.102 -1.097", "O -0.083 -1.291 -1.031", "O 0.514 1.310 -1.997", "O -0.898 1.425 1.989", "O 1.417 1.790 0.516", "H -0.917 -0.242 1.776", "H 0.310 0.372 -1.793", "H -0.988 -1.521 -1.299", "H -2.917 -2.150 -1.855", "H 1.182 1.275 -2.698", "H 1.166 1.784 -0.444", "H -0.097 1.719 1.494", "H -1.644 1.858 1.546", "H 1.819 0.123 0.720", "H 2.089 2.480 0.625"], "saddle 3": ["O 0.759 -1.207 1.316", "Si 0.759 0.321 1.885", "O -0.596 1.239 1.573", "F 0.437 -0.038 3.476", "H 2.031 1.017 2.088", "O 1.036 -2.001 -1.261", "O -0.418 0.148 -2.150", "O 1.269 1.034 -0.195", "O -2.432 0.631 -0.429", "H 0.884 -1.432 0.359", "H -1.160 1.387 2.348", "H 0.471 -1.349 -1.737", "H 0.603 -2.858 -1.389", "H -0.516 0.601 -3.001", "H -1.257 0.302 -1.641", "H 0.689 0.768 -0.954", "H 2.165 0.767 -0.453", "H -2.911 -0.163 -0.147", "H -1.814 0.833 0.311"], "intermediate 2": ["O -0.450 -1.208 -0.790", "Si -0.271 0.054 -1.884", "O -1.456 1.224 -1.941", "F -0.909 -0.846 -3.188", "H 1.033 0.236 -2.544", "O 0.461 1.099 -0.455", "O 2.444 -0.098 0.844", "O -0.971 1.344 1.770", "O 0.115 -1.189 1.878", "H -0.822 -2.017 -1.173", "H -2.133 1.066 -2.616", "H 1.287 0.710 -0.038", "H 2.938 0.485 1.441", "H 1.798 -0.572 1.416", "H -0.143 -1.326 0.933", "H -1.934 1.340 1.656", "H -0.149 1.285 0.321", "H -0.102 -2.010 2.343", "H -0.736 0.423 2.027"], "saddle 4": ["O 2.696 -1.091 -0.610", "Si 1.671 0.205 -0.359", "O 0.734 0.782 -1.636", "F 2.914 1.304 -0.631", "H 0.471 -0.956 -0.171", "O 1.380 0.770 1.167", "O -0.704 -0.201 2.716", "O -1.734 -0.881 0.064", "O -1.958 1.186 -1.425", "H 2.278 -1.961 -0.537", "H 1.157 1.501 -2.131", "H 0.656 0.359 1.692", "H -1.310 -0.542 2.033", "H -0.478 -0.977 3.253", "H -0.976 1.177 -1.558", "H -0.536 -0.939 -0.076", "H -2.126 -1.672 -0.347", "H -1.986 -0.067 -0.510", "H -2.147 2.001 -0.934"]}, "run_times": ["search by a learned potential (OrbMol-v2) plus a model of solvation, 2 runs (12 to 19 atoms): 287 to 1,208 s each on 16 vCPUs (AMD EPYC).", "convergence of saddles, with the descents to their ends, by B3LYP-D4 in C-PCM water, in PySCF, 4 runs (19 atoms): 247 to 434 s each on 8 vCPUs (Intel Xeon).", "relaxation of the lowest candidates by B3LYP-D4 in C-PCM water, in PySCF, 4 runs (19 atoms): 164 to 273 s each on 8 vCPUs (AMD EPYC).", "vibrations by B3LYP-D4 in C-PCM water, in PySCF, 8 runs (19 atoms): 206 to 483 s each on 16 vCPUs (AMD EPYC, Intel Xeon).", "search by a learned potential (OrbMol-v2) plus a model of solvation, 4 runs (2 to 8 atoms): 10 to 142 s each on 4 vCPUs (AMD EPYC).", "relaxation of the lowest candidates by B3LYP-D4 in C-PCM water, in PySCF, 5 runs (2 to 12 atoms): 12 to 133 s each on 4 vCPUs (AMD EPYC).", "vibrations by B3LYP-D4 in C-PCM water, in PySCF, 5 runs (2 to 12 atoms): 4 to 235 s each on 4 vCPUs (AMD EPYC, Intel Xeon).", "def2-TZVPD single points in PySCF, in four functionals in SMD water, and in ωB97M-V also in C-PCM and a vacuum, 13 runs (2 to 19 atoms): 5 to 361 s each on 4 vCPUs (AMD EPYC, Intel Xeon)."]}